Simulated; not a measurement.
{"formula": "SrZnSn", "space_group": "P6_3/mmc", "property": "shifts of the vibrations at Γ with pressure", "method": {"name": "harmonic modes at Γ, from force constants by perturbation theory in r²SCAN, in cells with 2% less and more volume, with the shape and atoms relaxed", "program": "The DFT code, with our own scripts for the modes and their slopes", "known_error": "In our only test on a metal, Sb, the slope was nearly twice the measured one, while in 14 insulators without moments, half of 62 measured slopes, all under 10 cm⁻¹ per GPa, were met within 0.4."}, "notes": ["A Grüneisen parameter is −d ln ν/d ln V, and a slope is that times the frequency over the bulk modulus, both at zero pressure and 0 K.", "In our tests, two codes' Grüneisen parameters differed by up to 0.15 for lines above 170 cm⁻¹, and mostly by up to 0.4 for those from 90 to 150, and none under 90 was compared. For a line near 90 cm⁻¹ that pressure softens fast, they were −5.9 and −4.4.", "In our tests on 20 non-magnetic metals in r²SCAN, 1.5 times the k-points along each axis changed the highest line's Grüneisen parameter by 3% or less in 18, and by 10 and 14% in the other two.", "The k-points can move a metal's low modes far: in our tests a denser mesh raised one by half in one metal, and made a large imaginary one real in another.", "The values leave out spin–orbit coupling."], "caution": "Some of these results are doubtful; see the notes after them.", "structure": {"cell": {"a": 4.605, "c": 9.216}, "sites": [["Sr", "2a", 0, 0, 0], ["Zn", "2c", "1/3", "2/3", 0.25], ["Sn", "2d", "1/3", "2/3", 0.75]], "relaxed_in": "r²SCAN", "starting_structure": "a calculated one from the Materials Project"}, "values": {"highest_mode_slope_cm-1_per_GPa": 5.8, "highest_mode_gruneisen_parameter": 1.21, "least_gruneisen_parameter_of_modes_from_50_cm-1": -1.6, "modes": [{"frequency_cm-1": 61, "symmetry": "E2g", "allowed_in": "Raman", "gruneisen_parameter": 2.2, "slope_cm-1_per_GPa": 3.4, "kinetic_energy_and_motion": "Sn 63%, Zn 37%"}, {"frequency_cm-1": 62, "symmetry": "A2u", "allowed_in": "infrared", "gruneisen_parameter": -1.6, "slope_cm-1_per_GPa": -2.3, "kinetic_energy_and_motion": "Zn 66%, Sn 34%"}, {"frequency_cm-1": 68, "symmetry": "B1g", "allowed_in": "neither Raman nor infrared", "gruneisen_parameter": 0.6, "slope_cm-1_per_GPa": 0.9, "kinetic_energy_and_motion": "Zn 97%"}, {"frequency_cm-1": 85, "symmetry": "B1g", "allowed_in": "neither Raman nor infrared", "gruneisen_parameter": 0.7, "slope_cm-1_per_GPa": 1.5, "kinetic_energy_and_motion": "Sn 97%"}, {"frequency_cm-1": 88, "symmetry": "E2u", "allowed_in": "neither Raman nor infrared", "gruneisen_parameter": 2.2, "slope_cm-1_per_GPa": 4.7, "kinetic_energy_and_motion": "Sr 100%"}, {"frequency_cm-1": 103, "symmetry": "E1u", "allowed_in": "infrared", "gruneisen_parameter": 2.2, "slope_cm-1_per_GPa": 5.6, "kinetic_energy_and_motion": "Sr 68%, Sn 20%"}, {"frequency_cm-1": 110, "symmetry": "A2u", "allowed_in": "infrared", "gruneisen_parameter": 2.0, "slope_cm-1_per_GPa": 5.6, "kinetic_energy_and_motion": "Sr 68%, Sn 22%"}, {"frequency_cm-1": 134, "symmetry": "B2u", "allowed_in": "neither Raman nor infrared", "gruneisen_parameter": 1.8, "slope_cm-1_per_GPa": 5.8, "kinetic_energy_and_motion": "Sr 100%"}, {"frequency_cm-1": 192, "symmetry": "E1u", "allowed_in": "infrared", "gruneisen_parameter": 1.24, "slope_cm-1_per_GPa": 5.9, "kinetic_energy_and_motion": "Zn 63%, Sn 37%"}, {"frequency_cm-1": 193, "symmetry": "E2g", "allowed_in": "Raman", "gruneisen_parameter": 1.21, "slope_cm-1_per_GPa": 5.8, "kinetic_energy_and_motion": "Zn 63%, Sn 37%"}], "bulk_modulus_GPa": 41, "percent_change_of_axes_for_1_percent_of_volume": {"a": 0.21, "c": 0.59}}, "ground_state": {"method": "r²SCAN", "program": "dft", "energy_above_hull_meV_per_atom": 0, "magnetic_order": "none"}, "notes_on_the_results": {"notes": ["If it's really a metal, free electrons largely hide the infrared lines.", "A separate calculation of its harmonic spectrum, by frozen waves, found no imaginary mode at its own wavevectors.", "The remaining notes are on the crystal's structure and ground state.", "Learned potentials relaxed some other structures of this formula and put them higher, and DFT didn't calculate them, so one may still be lower."]}, "run_times": {"this_property": ["r²SCAN relaxation in a fixed cell, 5 runs (6 atoms, 726 k-points, 1 step): 6 to 9 s each on 16 vCPUs (AMD EPYC), summing to 37 s.", "r²SCAN DFPT Γ-point phonons with their ground state, 3 runs (6 atoms, 726 k-points): 2.7 to 3.1 min each on 16 vCPUs (AMD EPYC), summing to 8.6 min.", "Together these used 2.4 vCPU-hours."]}}